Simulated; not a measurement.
{"formula": "Cm2ReO5", "space_group": "I4/m", "property": "refractive index and optical absorption", "method": {"name": "r²SCAN by independent particles, moved to HSE06's gap, without excitons, local fields, phonons or spin–orbit coupling", "program": "dft", "known_error": "We have no test on magnets, and in our tests on 54 other crystals with direct gaps over 1.2 eV, it missed the refractive index measured below the gap by 3% on average."}, "notes": ["The onsets share the error of HSE06's gap. We have no test on such magnets, and in our tests on four magnetic dioxides of actinides HSE06 missed the measured gap by 0.3 eV on average.", "Coordinates of k are in the reciprocal axes of the conventional cell.", "The remaining notes are on the crystal's structure and ground state.", "Nearly all the compounds of Cm from which the hull is built are copies of like elements' compounds, so a missing competing phase is likelier than usual.", "The gap in r²SCAN is typically 20 to 30% too narrow, by our tests.", "With spin–orbit coupling a gap in r²SCAN is usually too narrow, so it needn't be nearer the real one than the gap without.", "r²SCAN can choose the wrong magnetic order, or give one to a crystal that really has none."], "caution": "Some of these results are doubtful; see the notes after them.", "structure": {"cell": {"a": 8.783, "c": 5.874}, "sites": [["Cm", "8h", 0.1059, 0.3204, 0], ["Re", "4e", 0, 0, 0.3101], ["O", "4d", 0, 0.5, 0.25], ["O", "16i", 0.096, 0.809, 0.2423]], "relaxed_in": "r²SCAN", "starting_structure": "a guess, made by putting other elements into another crystal's structure, with its cell estimated from like compounds, by learned potentials and a fit to DFT's volumes"}, "values": {"refractive_index_at_long_wavelengths": 2.44, "electronic_permittivity": 5.96, "refractive_index_at_589_nm": 2.69, "refractive_index_at_589_nm_by_polarisation": {"across c": 2.67, "along c": 2.74}, "birefringence_at_long_wavelengths": 0.138, "birefringence_at_589_nm": 0.08, "abbe_number": null, "onset_of_direct_absorption_at_1_per_μm_eV": 2.15, "onset_above_band_gap_eV": 0.07, "onset_of_direct_absorption_at_10_per_μm_eV": 3.07, "direct_absorption_at_589_nm_per_μm": 0.16, "efficiency_of_an_ideal_solar_cell_0.5_μm_thick_by_direct_absorption_percent": 18.6}, "ground_state": {"method": "r²SCAN", "program": "dft", "energy_above_hull_meV_per_atom": 7, "magnetic_order": "antiferromagnetic"}, "notes_on_the_results": {"notes": ["Every transition is moved up by 0.80 eV, which makes the least direct gap 2.10 eV, as in HSE06. The band gap in HSE06 is 2.08 eV, and without phonons nothing is absorbed between the two.", "The transition across r²SCAN's least direct gap, at a point near k = (0.5, 0.5, 0.5), is weak: its Kane energy 2|p|²/m is 0.03 eV, as a mean over polarisations (0.03 across c and 0.01 along c). That is summed over the 2 transitions within about 0.03 eV of the lowest. The first transition at that point whose mean Kane energy is 1 eV or more lies 1.72 eV higher.", "The polarisations' onsets lie close together: their spread, from where one reaches 1 per μm to where all do, is 0.05 eV.", "Up to 9 eV, the mean ε₂, smoothed by 0.1 eV, has peaks of 2.4 at 3.2 eV, 6.1 at 3.9 eV, 4.9 at 5.2 eV and 4.9 at 6.5 eV.", "Light of 589 nm lies above the direct gap, so the index there is the real part of a complex one, which we haven't tested and which can change fast with the wavelength. The mean index rises by 0.0959 from 656 to 486 nm, for an Abbe number of 17.7, which doesn't count, since the crystal absorbs at or near those wavelengths.", "Sunlight (AM1.5G) offers 12.9 mA/cm² above the band gap of 2.08 eV, of which a film 500 nm thick on a mirror, with no reflection at its front, absorbs 11.4. With only the radiative loss of a perfect absorber with that gap, a film's efficiency would be 18.6%.", "In a magnet one shift for all transitions is crude, and those within an ion's own shell, which colour many such crystals, are missing. If p, d or f levels of Cm and Re form a band edge, spin–orbit coupling mixes them, which can brighten a weak or forbidden transition, though not one that parity forbids. r²SCAN misplaces the f levels of Cm, so the transitions from or to them are unreliable.", "The order of its spins splits polarisations that the given structure makes alike, so the spread of the onsets is unsure, and the birefringence may owe something to that order.", "Spin–orbit coupling, which is left out, narrows the band gap by an estimated 0.16 eV, and may move the onsets by as much. The absorption at 589 nm could then be much stronger.", "The remaining notes are on the crystal's structure and ground state.", "The crystal lies 7 meV per atom above another structure of this formula, one built by analogy with a form of Sm₂ReO₅, in space group P4/n."]}, "run_times": {"this_property": ["HSE06 single point with band energies (16 atoms, 45 k-points, bands at 9 k-points, spin-polarised): 12 min on 16 vCPUs (Intel Xeon).", "r²SCAN single point with independent-particle optics, 2 runs (16 atoms, 180 k-points, spin-polarised): 46 s (1 k-point for the optics, 79 empty bands) and 15 min (107 empty bands, k·p interpolation between the k-points) on 16 vCPUs.", "Together these used 7.5 vCPU-hours."]}}